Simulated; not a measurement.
{"formula": "Nd(SO4)(OH)", "space_group": "P2_1/c", "property": "point defect", "of": {"defect": "H vacancy"}, "method": {"name": "r²SCAN supercell at one k-point, searched from several starting structures in PBEsol, corrected for its size, and set against HSE06's band edges", "program": "VASP 6.6.1, with our DFT code for the band edges and the permittivity, and pydefect 0.10.1 for the correction"}, "notes": ["Charges from +1 to −1 were calculated, in a supercell of 128 atoms whose images lie 9.6 Å apart. There, at one mean-value k-point, away from Γ, VASP relaxed six defect structures with PBEsol, and then, with r²SCAN, the best at each charge that the defect held. A relaxation stops, often at its first step in the second functional, once it is predicted to gain under 4 meV more in the first or 8 meV in the second, and that gain is counted. One that runs out of steps may have up to 50 meV left. The size correction (after Kumagai and Oba) uses a static permittivity of 7.7 to 10.5 by axis.", "Aligned by the mean electrostatic potential, HSE06's valence-band top lies 0.83 eV below r²SCAN's, and its conduction-band bottom 0.35 eV above r²SCAN's, whose gap is 6.21 eV with the supercell's settings. The 4f electrons of Nd are held in the core, so any band edge, level or trapping that they would bring is left out. Unless it is said below, a deep level stays put while those edges move, so its depth changes by that edge's shift.", "The remaining notes are on the crystal's structure and ground state.", "Nd is calculated as trivalent, with its 4f electrons held in the core, so their moment and levels are left out. Its PAW file is pslibrary's, regenerated with an added f projector that was set by agreement with VASP.", "The gap in r²SCAN is usually too narrow, but the 4f levels that are left out, above all Pr's and Tb's, can really lie inside a wide gap, and make the real one narrower still."], "caution": "Some of these results are doubtful; see the notes after them.", "values": {"host_band_gap_eV": 7.38, "stable_charges": [1, 0, -1], "transition_levels": [{"charges": "+1/0", "above_valence_band_eV": 1.25, "below_conduction_band_eV": 6.13}, {"charges": "0/-1", "above_valence_band_eV": 2.35, "below_conduction_band_eV": 5.04}], "formation_energy_with_fermi_level_at_valence_band_top_eV": {"+1": 0.34, "0": 1.59, "-1": 3.94}, "formation_energy_with_fermi_level_in_mid_gap_eV": 0.24, "growth_for_these_energies": {"favours_the_defect": "most", "chemical_potentials_from_elements_at_0_K_eV": {"H": -1.3}, "in_equilibrium_with": ["O₂ gas at 1000 K and 1 bar", "solid Nd₂(SO₄)₃ from the Materials Project", "solid Nd₂O₂(SO₄) (structure by analogy)"]}, "opposite_growth": {"chemical_potentials_from_elements_at_0_K_eV": {"H": -0.71}, "in_equilibrium_with": ["H₂ gas at 1000 K and 1 bar"], "adds_to_formation_energy_eV": 0.59}, "unpaired_electrons": {"+1": 0, "0": 1, "-1": 0}, "capture_of_a_carrier": {"charge_before": 0, "captures": "electron", "zero_phonon_line_eV": 5.04, "relaxation_energy_eV": 1.62, "mean_phonon_energy_meV": 54, "huang_rhys_factor": 29.8, "classical_barrier_to_nonradiative_capture_eV": 1.81, "emission_peak_if_radiative_eV": 3.42, "emission_width_at_300_K_eV": 0.79}}, "structure": {"cell": {"a": 4.491, "b": 12.491, "c": 7.043, "beta": 111.34}, "sites": [["Nd", "4e", 0.1642, 0.0644, 0.3019], ["H", "4e", 0.2101, 0.6543, 0.9742], ["S", "4e", 0.4052, 0.1455, 0.8869], ["O", "4e", 0.198, 0.0687, 0.9488], ["O", "4e", 0.2278, 0.2455, 0.8185], ["O", "4e", 0.2363, 0.5852, 0.0413], ["O", "4e", 0.3014, 0.6654, 0.4386], ["O", "4e", 0.4717, 0.0963, 0.7157]], "relaxed_in": "r²SCAN", "starting_structure": "a measured one from the Crystallography Open Database"}, "ground_state": {"method": "r²SCAN", "program": "our DFT code", "energy_above_hull_meV_per_atom": 0, "magnetic_order_without_4f_moments": "none"}, "notes_on_the_results": {"notes": ["At a charge of −1, its nearest O (at first 0.97 Å away) moves about 0.3 Å outwards. At a charge of 0, with one unpaired electron and 82% of the atoms' spin on one O, its nearest O (at first 0.97 Å away) moves about 0.3 Å outwards. At a charge of +1, one O atom nearby moves 1.0 Å away from the site, and then has 1 O at 1.48 Å.", "At a charge of 0 the defect can capture an electron from the conduction-band bottom, which frees 5.04 eV. The atoms then move, by 4.6 amu^½ Å in mass-weighted distance, and give 1.62 eV to phonons, so the emission peaks at 3.42 eV. Of that relaxation, 0.37 eV is the correction for the cell's size, mostly for the ions' polarisation beyond it. The motion and its forces are only those within the cell. By the forces that set off that motion, the phonons' mean energy is 54 meV, and so the Huang–Rhys factor is 30. That makes the band 0.70 eV wide at half its height in the cold, and 0.79 eV at 300 K. The two states' parabolas cross 1.8 eV up, which is the classical barrier to capture without light. Any error in HSE06's gap passes into these energies. Stiff modes rule the phonons' mean energy, so the Huang–Rhys factor is a lower bound. The electron is taken from its band's edge, though by this method it first traps itself in this crystal, by 0.84 eV, which would lower the zero-phonon line by as much. In our tests in GaN, this method's emission peaks were 0.15 to 0.9 eV too low.", "H₂ and O₂ are taken as no richer than at 1000 K and 1 bar, and all else is at 0 K. With the Fermi level less than 3.45 eV below the conduction-band bottom its energy is below zero, so it would form until it had pushed the Fermi level back.", "Only the nearest neighbours are listed, so longer bonds may be left out. HSE06 often makes so wide a gap too narrow, by a few tenths of an eV or, in the widest, by over 2 eV, so levels may lie further from one edge or both than is given, and one just inside the true gap may be missed. The edges' error also passes into the formation energies of charged states, and of those with a shallow or localised carrier."], "on_the_method": {"known_error": "This sort of defect wasn't checked systematically, but donors' levels deeper than 0.1 eV were 0.4 eV from measured ones on average, and anion vacancies' 0.6 eV; formation energies were 0.5 eV off for Schottky and Frenkel pairs, nearly all in halides, and a like calculation of neutral oxygen vacancies was 0.8 eV off."}}, "run_times": {"this_property": ["Our DFT code, r²SCAN single point (32 atoms, 24 k-points): 28 s on 4 vCPUs (Intel Xeon).", "Our DFT code, HSE06 single point with band energies (32 atoms, 12 k-points, bands at 4 k-points): 2.2 min on 16 vCPUs (Intel Xeon).", "Our DFT code, r²SCAN single point with band energies (32 atoms, 56 k-points, bands at 4 k-points): 10 s on 16 vCPUs (Intel Xeon).", "Our DFT code, r²SCAN DFPT Γ-point phonons, permittivity and Born charges with their ground state (32 atoms, 24 k-points): 18 min on 16 vCPUs (Intel Xeon).", "pydefect, finite-size charge corrections, 7 runs: 2 to 4 s each on 4 vCPUs (AMD EPYC), summing to 20 s.", "Its runs, timed or not, include those on the perfect crystal, and any on an element, but not those behind its hull of competing phases."]}}